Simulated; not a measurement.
{"formula": "Tl2ScPuS4", "space_group": "P2/m", "property": "magnetic ordering temperature, exchange couplings and magnons", "method": {"name": "r²SCAN+rVV10 fit to collinear orders' energies, with a classical Monte Carlo", "program": "The DFT code and UppASD 6.0.2", "known_error": "Our tests had too few crystals with such spins to give its error."}, "notes": ["The couplings are from the energies of collinear orders, with the relaxed crystal held. 16 runs were made, in cells of up to 32 atoms. The k-meshes have 24 to 48 points.", "The Curie–Weiss temperature is much rougher than an ordering temperature, and can have the wrong sign where couplings compete.", "With the same couplings, quantum spins S would have mean-field and Curie–Weiss temperatures (S + 1)/S times as large as these classical ones.", "The remaining notes are on the crystal's structure and ground state.", "A partly filled 5f shell has several states in r²SCAN, and a calculation can end in one that is up to 0.1 eV per atom above the lowest, with another gap and another ranking of the magnetic orders.", "r²SCAN puts the filled 5f levels of plutonium too high and the empty ones too low, so the real gap may be much wider than r²SCAN's.", "With spin–orbit coupling a gap in r²SCAN+rVV10 is usually too narrow, so it needn't be nearer the real one than the gap without.", "r²SCAN+rVV10 can choose the wrong magnetic order, or give one to a crystal that really has none."], "caution": "Some of these results are doubtful; see the notes after them.", "structure": {"cell": {"a": 6.862, "b": 3.922, "c": 7.723, "beta": 106.69}, "sites": [["Tl", "1a", 0, 0, 0], ["Tl", "1e", 0.5, 0.5, 0], ["Sc", "1f", 0, 0.5, 0.5], ["Pu", "1g", 0.5, 0, 0.5], ["S", "2m", 0.2151, 0, 0.6923], ["S", "2n", 0.2493, 0.5, 0.301]], "relaxed_in": "r²SCAN+rVV10", "starting_structure": "a calculated one from the Alexandria database"}, "values": {"neel_temperature_K": null}, "ground_state": {"method": "r²SCAN+rVV10", "program": "dft", "energy_above_hull_meV_per_atom": 19, "magnetic_order": "antiferromagnetic"}, "notes_on_the_results": {"notes": ["Because of the f moments of Pu, none of the figures below is given as a value.", "They are fitted to E = −Σ J e·e over pairs of unit vectors, so a positive J favours parallel spins. There are 5 couplings, out to 7.9 Å, which take in those of longer bonds. Of the couplings, 3 are too small to tell from none, and taken as none. The fit misses the energies by 0.47 meV per spin, where those energies span 21 meV per spin. So large a misfit could hide weak couplings that matter, so the results are rough. The spins are Pu 5.0 μB, by the orders' net moments. Spin–orbit coupling is left out, and the functional describes the f moments of Pu badly, so what follows may be far from the truth. One of the orders lies 5.5 meV per spin below the calculated order.", "The chief couplings in meV, each with the first atom's number of such neighbours and how their spins lie: Pu–Pu −7.04 (2 at 3.92 Å, opposed), −6.44 (2 at 7.84 Å, parallel).", "All of one atom's couplings add up to: Pu +1.18 meV. In such a sum each counts as positive where it favours this order. In the model, parallel spins lie 14 meV per spin above this order, with the structure held.", "Cooled in UppASD, the model ends in a spiral or canted state, 6.8 meV per spin below this order. That gain is 92.0% of the cooled state's energy. In that state the Pu–Pu pairs at 3.92 Å that are opposed in this order have a mean cosine of −0.31, and the Pu–Pu pairs at 7.84 Å that are parallel in this order have a mean cosine of −0.81.", "In a classical Monte Carlo (UppASD) it is disordered even at a twenty-fifth of the 57 K of mean field, so no ordering temperature or magnons are given. Its couplings of over a twentieth of the strongest join the spins only into chains. The Curie–Weiss temperature is −104 K for these classical spins.", "The remaining notes are on the crystal's structure and ground state.", "The ground state's moments on plutonium are the spins alone, without the orbital moments that spin–orbit coupling brings. The real moments on plutonium, and their order, may be quite different, or they may vanish."]}, "run_times": {"this_property": ["r²SCAN+rVV10 single point, 16 runs (spin-polarised): from 26 s (16 atoms, 48 k-points) to 3.2 min (32 atoms, 24 k-points) on 16 vCPUs, summing to 21 min.", "UppASD, classical Heisenberg Monte Carlo temperature scan with the model's ground state (2 spins and 4 couplings per cell, supercells of some thousands of spins): 12 s on 16 vCPUs (AMD EPYC).", "Together these used 5.8 vCPU-hours."]}}